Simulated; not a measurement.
{"material": "amorphous SiO₂/largely crystalline HfO₂ with an oxide layer of 50% Lu and 50% Ti", "family": "dipole layers between amorphous silica and largely crystalline hafnia", "design": {"dopant": "Lu", "codopant": "Ti", "share": 50}, "added_cations_1e14_per_cm2": {"Lu": 3.63, "Ti": 3.63}, "method": "Learned potentials made this structure. NEP89 quenched the two films, and PET-MAD relaxed them, and then, with every mass set to 25 u, melted the middle of the stack at 5000 K, held it at 3200 K for 4.5 ps, cooled it to 1400 K in 9 ps and then to 100 K, and relaxed it. r²SCAN at 500 eV (PAW, Γ point, dipole correction) then relaxed it for up to 12 steps, towards 0.12 eV/Å. Atoms tagged 0 stayed where the potentials put them, and those tagged 2 moved as one body. The undoped stacks' and crystalline oxides' values were calculated beforehand in the DFT code, with the same PAW files. A threshold shift is the vacuum step of a blank, which is the same stack with a layer of HfO₂, less this stack's.", "check_against_measurements": "This method missed its check: for six elements, differences between mean shifts were 0.32 V off, where 0.25 was allowed and predicting no change gives 0.44. That supports a large change's direction, and not its size. The other quantities are unchecked. No measured shift was compared for Lu. Measured with Ti alone, in other stacks: about +0.25 V for 1 nm of its oxide (Maeng et al., Applied Physics Letters 96, 082905, 2010).", "limits": "There is no silicon channel, gate metal or fixed charge, and the layer was put at the interface by hand. The potentials have no explicit long-range electrostatics. PET-MAD's energies favour large dipoles more than r²SCAN's do, so it probably exaggerates differences between layers. The slab's free faces can set its gap. The melt's height is fixed by an assumed volume for each oxide, which the added thickness mostly repeats.", "note": "This is one small glass. Its step scatters from glass to glass by 0.6 to 1.2 V, depending on the layer, so only the mean of many is a prediction. A state's shares are as the DFT code divides it among the atoms, and another division would give other shares.", "zero_of_the_shifts": "The blank only adds HfO₂ to HfO₂, which should shift nothing, yet its vacuum step lies 0.26 ± 0.05 V from that of the stack with no layer, for an unknown cause. So the zero of these shifts is unsure by about that much, and those from the blank were mostly more negative than the measured ones. This layer's mean shift is negative from the blank and positive from the stack with no layer, so the calculation doesn't show which way it moves a threshold.", "threshold_shift_of_all_cells_V": {"mean": -0.128, "standard_error": 0.069, "cells": 127, "mean_from_the_stack_with_no_layer": 0.135}, "r2SCAN": {"vacuum_step_hafnia_less_silica_eV": -0.346, "slab_gap_eV": 2.678, "highest_filled_state_shares": {"O": 0.95, "Si": 0.0, "Hf": 0.05, "Ti": 0.0, "Lu": 0.0}, "lowest_empty_state_shares": {"O": 0.22, "Si": 0.02, "Hf": 0.0, "Ti": 0.75, "Lu": 0.01}, "threshold_shift_V": -1.299, "largest_force_left_eV_per_angstrom": 0.123, "dopants": {"Lu": {"effective_coordination_number": 4.95, "oxygen_bond_angstrom": 2.187, "share_of_its_oxygens_on_Si": 0.39, "share_of_its_oxygens_on_Hf": 0.5}, "Ti": {"effective_coordination_number": 4.01, "oxygen_bond_angstrom": 1.843, "share_of_its_oxygens_on_Si": 0.56, "share_of_its_oxygens_on_Hf": 0.33}}, "Si_O_Si_bridges": 40, "oxygens_on_one_Si": 16, "O_O_bonds": 0}, "structure_from_the_learned_potentials": {"cell_angstrom": [10.5, 10.5, 29.0], "elements": "O O O O O O Si Si Si O O O Si O Si Si Si Si O O O O O Si O O O Si O O Si O O O Si O O O Si O O Si O O O O O Si Si O Si O O O O O Si O O Si O Si O Si Si Si O O Si O O O O Hf Hf O Hf Hf O O Hf O O O Hf O O O O O O O Hf O Hf O O O O O Hf Hf O O O Hf Hf Hf O Hf O Hf O O O Hf O Hf O O O O O Hf O O O O O Hf O O Hf O Hf O O O Hf O O Hf Hf O Ti O Lu O Ti O O Lu O O Lu O Ti O O Ti O O O O Lu O", "tags": "1100110000001101000110000111010110110110110000010000101110000101010101111222211212222121212221212122212221121111211212122121111222121111111122121111111111111111111111", "positions_angstrom": [[0.496, 5.529, 12.464], [0.866, 6.314, 15.619], [2.245, 6.961, 5.976], [9.739, 0.756, 5.189], [10.189, 1.445, 10.294], [5.993, 10.3, 10.683], [4.377, 3.445, 6.757], [8.325, 4.834, 6.538], [2.793, 5.748, 6.904], [3.972, 4.904, 6.125], [1.731, 2.239, 8.828], [9.006, 8.667, 5.517], [4.746, 3.411, 12.951], [4.364, 8.005, 10.502], [6.05, 4.673, 8.766], [7.317, 0.229, 11.561], [5.438, 9.182, 6.594], [8.047, 7.608, 6.314], [8.058, 1.578, 6.96], [1.992, 1.841, 11.39], [2.888, 5.91, 10.612], [2.16, 9.079, 7.727], [0.265, 2.458, 6.766], [9.608, 6.411, 8.549], [4.755, 3.789, 8.318], [7.001, 3.852, 9.838], [3.514, 9.924, 12.688], [10.098, 10.422, 10.834], [3.973, 8.956, 5.918], [8.71, 4.244, 11.876], [6.451, 1.424, 6.838], [7.477, 1.862, 11.629], [4.846, 3.724, 14.541], [10.213, 9.863, 7.396], [10.053, 4.97, 11.237], [0.494, 3.905, 10.461], [1.187, 9.284, 5.319], [5.502, 5.962, 9.535], [3.601, 8.342, 16.495], [9.506, 5.06, 7.65], [9.534, 6.042, 10.125], [3.045, 10.225, 14.286], [5.422, 9.258, 8.237], [1.712, 4.614, 7.376], [3.032, 2.526, 6.644], [6.487, 8.022, 6.187], [5.645, 2.652, 6.126], [4.026, 6.678, 9.685], [9.346, 2.083, 6.1], [3.34, 6.514, 8.217], [2.411, 8.58, 6.191], [6.914, 4.845, 7.384], [4.939, 1.725, 19.454], [8.411, 7.38, 7.923], [0.514, 9.475, 9.883], [8.535, 10.063, 10.724], [0.98, 2.395, 10.24], [0.404, 7.352, 8.32], [8.251, 6.157, 5.601], [1.647, 2.975, 7.398], [6.047, 0.08, 6.034], [0.117, 0.042, 14.018], [5.942, 1.275, 8.371], [7.321, 3.482, 11.386], [10.173, 9.781, 5.775], [5.283, 0.044, 9.214], [8.738, 3.546, 5.616], [3.807, 0.462, 9.755], [0.667, 8.96, 8.34], [3.807, 6.695, 13.128], [0.005, 10.36, 12.395], [8.798, 7.317, 13.042], [2.083, 8.813, 16.856], [2.007, 4.488, 22.278], [9.004, 4.482, 22.284], [0.255, 0.347, 21.987], [0.26, 7.072, 23.38], [7.22, 8.629, 19.684], [5.43, 9.552, 20.111], [7.258, 5.597, 22.0], [9.107, 0.557, 18.088], [7.258, 0.348, 21.994], [5.51, 5.928, 23.811], [0.24, 3.068, 21.796], [3.756, 1.819, 23.379], [9.383, 3.85, 15.502], [2.005, 0.679, 23.797], [3.47, 0.767, 17.326], [5.504, 3.116, 23.764], [1.939, 9.207, 19.861], [2.015, 8.372, 23.743], [3.774, 8.321, 21.791], [0.251, 1.82, 23.379], [8.564, 7.064, 19.497], [3.765, 7.074, 23.379], [7.243, 4.532, 17.827], [9.011, 8.369, 23.757], [9.531, 9.633, 14.823], [2.011, 5.932, 23.803], [1.999, 3.118, 23.746], [5.51, 9.733, 22.275], [10.464, 8.076, 19.635], [9.007, 0.674, 23.804], [3.76, 0.348, 21.985], [5.515, 8.37, 23.754], [7.288, 5.302, 19.59], [5.364, 0.523, 18.067], [5.51, 4.483, 22.287], [3.856, 6.773, 16.181], [3.764, 3.323, 19.641], [1.996, 4.313, 20.214], [0.157, 8.015, 16.349], [5.502, 0.673, 23.802], [9.568, 1.642, 19.561], [0.531, 1.165, 17.193], [7.254, 1.82, 23.386], [5.835, 2.017, 16.718], [9.006, 9.733, 22.277], [3.319, 4.073, 12.536], [9.013, 5.926, 23.808], [3.764, 3.069, 21.798], [2.932, 6.56, 18.772], [3.762, 5.596, 21.994], [1.863, 0.19, 18.325], [3.218, 1.265, 14.5], [5.473, 4.435, 20.163], [5.924, 7.017, 19.516], [8.998, 3.117, 23.762], [7.252, 3.066, 21.801], [2.009, 9.737, 22.271], [9.04, 9.509, 20.159], [0.257, 5.594, 21.994], [4.032, 7.862, 19.626], [10.339, 9.366, 18.008], [0.277, 3.21, 19.684], [9.042, 4.414, 20.177], [0.424, 6.891, 18.062], [1.993, 1.829, 19.458], [1.847, 5.36, 17.334], [4.003, 9.215, 15.14], [0.254, 8.319, 21.794], [7.263, 7.073, 23.386], [7.392, 3.428, 16.268], [7.264, 8.318, 21.796], [8.06, 8.401, 14.11], [6.1, 4.08, 12.299], [5.089, 8.457, 12.419], [0.13, 1.572, 14.485], [2.532, 5.659, 12.321], [0.438, 4.03, 17.866], [1.5, 9.731, 14.402], [9.342, 5.67, 14.456], [4.741, 1.936, 12.261], [7.194, 5.016, 15.009], [5.284, 5.981, 14.774], [1.758, 3.624, 15.758], [0.21, 2.694, 16.003], [8.816, 7.404, 15.652], [7.084, 9.871, 12.915], [3.499, 0.905, 11.484], [6.294, 7.688, 14.081], [3.445, 4.018, 17.76], [4.477, 8.874, 17.807], [8.603, 1.884, 16.761], [3.694, 2.598, 16.053], [7.261, 10.069, 18.168]]}, "structure_after_r2SCAN": {"cell_angstrom": [10.5, 10.5, 29.0], "elements": "O O O O O O Si Si Si O O O Si O Si Si Si Si O O O O O Si O O O Si O O Si O O O Si O O O Si O O Si O O O O O Si Si O Si O O O O O Si O O Si O Si O Si Si Si O O Si O O O O Hf Hf O Hf Hf O O Hf O O O Hf O O O O O O O Hf O Hf O O O O O Hf Hf O O O Hf Hf Hf O Hf O Hf O O O Hf O Hf O O O O O Hf O O O O O Hf O O Hf O Hf O O O Hf O O Hf Hf O Ti O Lu O Ti O O Lu O O Lu O Ti O O Ti O O O O Lu O", "tags": "1100110000001101000110000111010110110110110000010000101110000101010101111222211212222121212221212122212221121111211212122121111222121111111122121111111111111111111111", "positions_angstrom": [[0.501, 5.558, 12.352], [0.429, 6.163, 15.506], [2.245, 6.961, 5.976], [9.739, 0.756, 5.189], [10.103, 1.446, 10.154], [5.847, 10.33, 10.669], [4.377, 3.445, 6.757], [8.325, 4.834, 6.538], [2.793, 5.748, 6.904], [3.972, 4.904, 6.125], [1.731, 2.239, 8.828], [9.006, 8.667, 5.517], [4.766, 3.362, 12.944], [4.245, 7.998, 10.401], [6.05, 4.673, 8.766], [7.254, 0.245, 11.43], [5.438, 9.182, 6.594], [8.047, 7.608, 6.314], [8.058, 1.578, 6.96], [1.872, 1.875, 11.382], [2.964, 5.706, 10.56], [2.16, 9.079, 7.727], [0.265, 2.458, 6.766], [9.608, 6.411, 8.549], [4.755, 3.789, 8.318], [7.015, 3.855, 9.814], [3.44, 9.95, 12.483], [9.92, 10.426, 10.665], [3.973, 8.956, 5.918], [8.687, 4.258, 11.878], [6.451, 1.424, 6.838], [7.451, 1.864, 11.574], [4.96, 3.469, 14.555], [10.213, 9.863, 7.396], [10.018, 4.98, 11.196], [0.39, 3.9, 10.364], [1.187, 9.284, 5.319], [5.521, 5.972, 9.524], [3.183, 8.332, 16.239], [9.506, 5.06, 7.65], [9.478, 6.064, 10.113], [2.868, 10.264, 14.038], [5.422, 9.258, 8.237], [1.712, 4.614, 7.376], [3.032, 2.526, 6.644], [6.487, 8.022, 6.187], [5.645, 2.652, 6.126], [4.015, 6.615, 9.675], [9.346, 2.083, 6.1], [3.34, 6.514, 8.217], [2.411, 8.58, 6.191], [6.914, 4.845, 7.384], [4.3, 1.626, 19.277], [8.411, 7.38, 7.923], [0.459, 9.475, 9.86], [8.357, 10.122, 10.406], [0.895, 2.392, 10.192], [0.404, 7.352, 8.32], [8.251, 6.157, 5.601], [1.647, 2.975, 7.398], [6.047, 0.08, 6.034], [-0.098, -0.042, 13.835], [5.942, 1.275, 8.371], [7.311, 3.484, 11.363], [10.173, 9.781, 5.775], [5.206, 0.062, 9.171], [8.738, 3.546, 5.616], [3.716, 0.504, 9.643], [0.667, 8.96, 8.34], [3.638, 6.832, 12.962], [-0.387, 10.288, 12.24], [8.566, 7.203, 12.876], [1.623, 8.717, 16.496], [1.4, 4.454, 22.013], [8.398, 4.448, 22.019], [-0.351, 0.312, 21.721], [-0.346, 7.037, 23.114], [6.637, 8.549, 19.425], [4.867, 9.501, 19.864], [6.652, 5.563, 21.734], [8.527, 0.45, 17.773], [6.652, 0.314, 21.728], [4.903, 5.894, 23.545], [-0.367, 3.034, 21.53], [3.15, 1.784, 23.114], [8.89, 3.638, 15.171], [1.399, 0.644, 23.531], [2.904, 0.738, 17.071], [4.897, 3.082, 23.499], [1.397, 9.15, 19.616], [1.409, 8.337, 23.477], [3.168, 8.286, 21.526], [-0.355, 1.786, 23.113], [7.984, 6.994, 19.23], [3.159, 7.039, 23.114], [6.674, 4.392, 17.553], [8.404, 8.335, 23.491], [9.43, 9.461, 14.688], [1.405, 5.898, 23.537], [1.392, 3.084, 23.48], [4.904, 9.699, 22.01], [9.855, 8.0, 19.426], [8.4, 0.639, 23.539], [3.153, 0.314, 21.719], [4.909, 8.336, 23.489], [6.68, 5.221, 19.294], [4.793, 0.424, 17.903], [4.903, 4.448, 22.022], [3.574, 6.809, 15.917], [3.184, 3.242, 19.42], [1.372, 4.273, 19.903], [-0.256, 7.906, 16.219], [4.895, 0.639, 23.537], [8.905, 1.587, 19.229], [-0.033, 1.045, 16.941], [6.648, 1.785, 23.121], [5.317, 1.898, 16.628], [8.4, 9.698, 22.012], [3.358, 4.151, 12.758], [8.407, 5.892, 23.543], [3.158, 3.035, 21.533], [2.414, 6.5, 18.495], [3.156, 5.561, 21.729], [1.314, 0.143, 18.1], [3.047, 1.316, 14.175], [4.875, 4.373, 19.899], [5.341, 6.949, 19.25], [8.391, 3.082, 23.497], [6.646, 3.032, 21.536], [1.402, 9.703, 22.006], [8.444, 9.449, 19.897], [-0.35, 5.56, 21.728], [3.448, 7.804, 19.397], [9.837, 9.271, 17.792], [-0.372, 3.125, 19.436], [8.443, 4.362, 19.906], [-0.1, 6.772, 17.925], [1.365, 1.759, 19.228], [1.288, 5.209, 17.218], [3.742, 9.289, 14.995], [-0.352, 8.285, 21.528], [6.656, 7.039, 23.121], [6.846, 3.313, 15.951], [6.658, 8.284, 21.531], [7.881, 8.339, 13.943], [6.082, 4.077, 12.267], [5.034, 8.553, 12.244], [-0.168, 1.484, 14.26], [2.483, 5.658, 12.266], [-0.17, 3.874, 17.585], [1.354, 9.752, 14.019], [8.983, 5.563, 14.345], [4.705, 1.988, 12.092], [6.909, 5.113, 14.883], [5.041, 6.06, 14.6], [1.311, 3.507, 15.558], [-0.237, 2.598, 15.784], [8.416, 7.349, 15.486], [7.072, 9.866, 12.766], [3.414, 0.973, 11.378], [6.073, 7.736, 13.925], [2.933, 3.946, 17.542], [3.91, 8.858, 17.626], [7.992, 1.712, 16.414], [3.306, 2.543, 15.883], [6.688, 9.957, 17.889]]}, "run_times": ["melt and quench of 2 cells with the learned potential PET-MAD, 64 runs (166 atoms): 2,174 to 5,168 s each on 4 vCPUs (AMD EPYC, Intel Xeon).", "r²SCAN relaxation, 128 runs (166 atoms): 127 to 1,199 s each on 16 vCPUs (AMD EPYC, Intel Xeon).", "HSE06 single point, 3 runs (166 atoms): 508 to 997 s each on 16 vCPUs (AMD EPYC, Intel Xeon)."]}